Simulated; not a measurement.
{"formula": "Sc6NbAl5", "space_group": "Immm", "property": "magnetic ground state among collinear orders", "method": {"name": "r²SCAN", "program": "dft", "known_error": "On metals with no moment on V to Ni or in an f shell in our tests, it told rightly whether a magnet has a net moment or is an antiferromagnet in 4 of 7, gave moments to 7 of 18 that have no magnetic order, and made weak magnets' moments several times too large. Its competing phases and elements may have used any of our builds. Put on one zero, their energies agreed within 0.13 meV per atom in nine of ten, but about one magnetic run in fifty ended in another state."}, "notes": ["The moments are spins alone, and a site's is that within a sphere whose radius is about 0.4 of its atom's shortest bond.", "A label such as Sc1 counts that element's sites, in the structure's order.", "r²SCAN can give a metal moments that are too large, or that the real one lacks, and can choose the wrong order."], "caution": "Some of these results are doubtful; see the notes after them.", "values": {"magnetic_order": "antiferromagnetic", "kind_of_order_is_decided_in_this_method": false, "net_moment_μB_per_formula_unit": 0.0, "site_moments_μB": {"Sc1": [0.06, -0.06], "Nb": [0.77, -0.77]}, "list_of_orders": [{"order": "the ground state's order (spins opposed in none of the Nb–Nb pairs at 4.77 Å, all at 6.85 Å and half at 8.32 Å)", "energy_meV_per_magnetic_atom": -1.4}, {"order": "parallel spins", "energy_meV_per_magnetic_atom": 0}, {"order": "spins opposed in none of the Nb–Nb pairs at 4.77 Å, none at 6.85 Å and all at 8.32 Å", "energy_meV_per_magnetic_atom": 1.7}, {"order": "spins opposed in half of the Nb–Nb pairs at 4.77 Å, all at 6.85 Å and half at 8.32 Å", "energy_meV_per_magnetic_atom": 22}, {"order": "spins opposed in all of the Nb–Nb pairs at 4.77 Å, none at 6.85 Å and half at 8.32 Å", "energy_meV_per_magnetic_atom": 27}]}, "structure": {"cell": {"a": 4.782, "b": 6.815, "c": 14.438}, "sites": [["Sc", "4g", 0, 0.2521, 0], ["Sc", "8l", 0, 0.2484, 0.3324], ["Nb", "2b", 0, 0.5, 0.5], ["Al", "2c", 0.5, 0.5, 0], ["Al", "4i", 0, 0, 0.1583], ["Al", "4j", 0.5, 0, 0.3336]], "relaxed_in": "r²SCAN", "starting_structure": "a calculated one from the Alexandria database"}, "ground_state": {"method": "r²SCAN", "program": "dft", "energy_above_hull_meV_per_atom": 27}, "notes_on_the_results": {"notes": ["By their coarse meshes of k-points, the list's energies can be several meV off.", "The magnetic order is undecided, since the lowest states are too close to rank with confidence. One of them has a net moment of 1.3 μB per formula unit, and the values are for another. Spins are parallel out to 4.78 Å, and opposed in all of the Nb–Nb pairs at 6.82 Å and in 2/3 at 8.33 Å. The spins form alternating (011) layers, 6.2 Å apart.", "This is the lowest state found from seven collinear starts. The list's distances and energies, per Nb, are from rougher runs with fewer k-points, on the structure relaxed from parallel spins. With the two compared states relaxed and with the full k-points, this state lies 2.6 meV per Nb below parallel spins. The list leaves out further states, from +28 up."]}}